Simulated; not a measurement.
{"series": "Mo on Si's site in 4H-SiC, at each charge, as a scatterer of heat", "what_changes": "the charge", "about": "These values are gathered from the members' own records, and the series may have further members that aren't given here. A pair of members is compared in the methods that have both. The methods disagree on it if two put it in opposite orders, each by more than any stated margin, and it's otherwise too close to tell if one is within that margin. Signs are counted likewise. A percentage is null where the mean size is within the margin. Agreement between methods doesn't show that they're right.", "quantities": [{"quantity": "the thermal resistivity that 1e20 defects per cm³ add at 300 K, in m K/kW", "methods_and_checks": ["Each value is from VASP's force constants in that method, our T-matrix for one defect, and phono3py's Boltzmann equation, with our own sum over the three lowest branches. HSE06 and PBEsol take part of their force constants from r²SCAN, so the three aren't independent. Scattering by free carriers is left out, and for dopants that give them the measured added resistivity is typically four times r²SCAN's. For other impurities r²SCAN's is typically off by a factor of 1.6, either way. Both missed our pass mark of 1.5. Defects nearly always lower the conductivity, so the tally of signs says little here."], "members": [{"member": "a charge of +2", "note": "It's at 2a (0, 0, 0).", "r²SCAN": 4.04, "HSE06": 3.95, "PBEsol": 4.43}, {"member": "a charge of +1", "note": "It's rough in r²SCAN, for a reason that its own record gives. It's at 2a (0, 0, 0).", "r²SCAN": 4.29}, {"member": "a charge of 0", "note": "It's at 2a (0, 0, 0).", "r²SCAN": 3.84, "HSE06": 3.81, "PBEsol": 4.31}], "agreement": {"all methods": {"on_each_member's_sign": {"agree": 2, "disagree": 0}, "on_each_pair's_order": {"agree": 1, "disagree": 0}}, "HSE06 against r²SCAN": {"on_each_member's_sign": {"agree": 2, "disagree": 0}, "on_each_pair's_order": {"agree": 1, "disagree": 0}, "mean_difference": -0.06, "mean_absolute_difference_as_percent_of_the_mean_size": 1.5, "mean_absolute_difference_in_changes_between_members_as_percent_of_their_mean_size": 30.0}, "PBEsol against r²SCAN": {"on_each_member's_sign": {"agree": 2, "disagree": 0}, "on_each_pair's_order": {"agree": 1, "disagree": 0}, "mean_difference": 0.43, "mean_absolute_difference_as_percent_of_the_mean_size": 10.9, "mean_absolute_difference_in_changes_between_members_as_percent_of_their_mean_size": 40.0}}}, {"quantity": "the fall in the conductivity, as a mean over directions, at 300 K with 1e20 defects per cm³, in per cent", "methods_and_checks": ["Each value is from VASP's force constants in that method, our T-matrix for one defect, and phono3py's Boltzmann equation, with our own sum over the three lowest branches. HSE06 and PBEsol take part of their force constants from r²SCAN, so the three aren't independent. Scattering by free carriers is left out, and for dopants that give them the measured added resistivity is typically four times r²SCAN's. For other impurities r²SCAN's is typically off by a factor of 1.6, either way. Both missed our pass mark of 1.5. Defects nearly always lower the conductivity, so the tally of signs says little here."], "members": [{"member": "a charge of +2", "note": "It's at 2a (0, 0, 0).", "r²SCAN": 62.5, "HSE06": 64.2, "PBEsol": 64.8}, {"member": "a charge of +1", "note": "It's rough in r²SCAN, for a reason that its own record gives. It's at 2a (0, 0, 0).", "r²SCAN": 63.9}, {"member": "a charge of 0", "note": "It's at 2a (0, 0, 0).", "r²SCAN": 61.3, "HSE06": 63.4, "PBEsol": 64.1}], "agreement": {"margin": 1.0, "all methods": {"on_each_member's_sign": {"agree": 2, "disagree": 0}, "on_each_pair's_order": {"agree": 0, "disagree": 0, "too_close_to_tell": 1}}, "HSE06 against r²SCAN": {"on_each_member's_sign": {"agree": 2, "disagree": 0}, "on_each_pair's_order": {"agree": 0, "disagree": 0, "too_close_to_tell": 1}, "mean_difference": 1.9, "mean_absolute_difference_as_percent_of_the_mean_size": 3.1, "mean_absolute_difference_in_changes_between_members_as_percent_of_their_mean_size": 33.3}, "PBEsol against r²SCAN": {"on_each_member's_sign": {"agree": 2, "disagree": 0}, "on_each_pair's_order": {"agree": 0, "disagree": 0, "too_close_to_tell": 1}, "mean_difference": 2.55, "mean_absolute_difference_as_percent_of_the_mean_size": 4.1, "mean_absolute_difference_in_changes_between_members_as_percent_of_their_mean_size": 41.7}}}, {"quantity": "the guest's mean stiffness against being moved alone, as a change in per cent from that of the atom that it replaces", "methods_and_checks": ["Each value is from VASP's force constants in that method, our T-matrix for one defect, and phono3py's Boltzmann equation, with our own sum over the three lowest branches. HSE06 and PBEsol take part of their force constants from r²SCAN, so the three aren't independent. Scattering by free carriers is left out, and for dopants that give them the measured added resistivity is typically four times r²SCAN's. For other impurities r²SCAN's is typically off by a factor of 1.6, either way. Both missed our pass mark of 1.5."], "members": [{"member": "a charge of +2", "note": "It's at 2a (0, 0, 0).", "r²SCAN": 26.0, "HSE06": 26.0, "PBEsol": 27.0}, {"member": "a charge of +1", "note": "It's rough in r²SCAN, for a reason that its own record gives. It's at 2a (0, 0, 0).", "r²SCAN": 2.0}, {"member": "a charge of 0", "note": "It's at 2a (0, 0, 0).", "r²SCAN": -15.0, "HSE06": -16.0, "PBEsol": -17.0}], "agreement": {"margin": 2.0, "all methods": {"on_each_member's_sign": {"agree": 2, "disagree": 0}, "on_each_pair's_order": {"agree": 1, "disagree": 0}}, "HSE06 against r²SCAN": {"on_each_member's_sign": {"agree": 2, "disagree": 0}, "on_each_pair's_order": {"agree": 1, "disagree": 0}, "mean_difference": -0.5, "mean_absolute_difference_as_percent_of_the_mean_size": 2.4, "mean_absolute_difference_in_changes_between_members_as_percent_of_their_mean_size": 2.4}, "PBEsol against r²SCAN": {"on_each_member's_sign": {"agree": 2, "disagree": 0}, "on_each_pair's_order": {"agree": 1, "disagree": 0}, "mean_difference": -0.5, "mean_absolute_difference_as_percent_of_the_mean_size": 7.3, "mean_absolute_difference_in_changes_between_members_as_percent_of_their_mean_size": 7.3}}}]}